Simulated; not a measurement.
{"formula": "KTl(SH)2", "space_group": "I4/m", "property": "electric field gradients and quadrupole couplings", "method": {"name": "r²SCAN", "program": "dft", "known_error": "In our tests on 74 crystals, 83 quadrupole couplings of various elements lay typically 10% from the measured ones, and within 25% four times in five, though small ones can be far off."}, "notes": ["The gradients are for atoms at rest. Vzz is the tensor's principal value of largest size. A coupling is the size of eQVzz/h, for the isotope's tabulated quadrupole moment Q (Stone, IAEA, INDC(NDS)-0833, 2021).", "Spin–orbit coupling is left out, which can move the gradients at and beside Tl. In our tests it moved some heavy elements' by next to nothing, and Bi's in Bi₂Se₃ by over half.", "We haven't compared a gradient at Tl with measurement, so the known error doesn't cover it.", "Our tests had no ²H.", "The remaining notes are on the crystal's structure and ground state.", "The gap in r²SCAN is typically 20 to 30% too narrow, by our tests.", "With spin–orbit coupling a gap in r²SCAN is usually too narrow, so it needn't be nearer the real one than the gap without."], "values": {"sites": {"K": {"Vzz_1e21_V_per_m2": -0.65, "asymmetry": 0.0, "Vzz_axis": "along c", "isotope": "39K", "quadrupole_coupling_size_MHz": 0.946, "highest_NQR_line_MHz": 0.473}, "Tl": {"Vzz_1e21_V_per_m2": -1.36, "asymmetry": 0.0}, "H": {"Vzz_1e21_V_per_m2": 2.05, "asymmetry": 0.0, "isotope": "2H", "quadrupole_coupling_size_MHz": 0.141, "highest_NQR_line_MHz": 0.106}, "S": {"Vzz_1e21_V_per_m2": 16.0, "asymmetry": 0.02, "isotope": "33S", "quadrupole_coupling_size_MHz": 26.8, "highest_NQR_line_MHz": 13.4}}}, "structure": {"cell": {"a": 7.62, "c": 8.756}, "sites": [["K", "4d", 0, 0.5, 0.25], ["Tl", "4e", 0, 0, 0.2121], ["H", "8h", 0.2552, 0.3849, 0], ["S", "8h", 0.2075, 0.7346, 0]], "relaxed_in": "r²SCAN", "starting_structure": "a calculated one, made by putting other elements into a structure from the Materials Project or the Crystallography Open Database and relaxing it with the learned potential PET-OMat"}, "ground_state": {"method": "r²SCAN", "program": "dft", "energy_above_hull_meV_per_atom": 10, "magnetic_order": "none"}, "run_times": {"this_property": ["r²SCAN single point with electric field gradients (12 atoms, 192 k-points): 13 s on 4 vCPUs (Intel Xeon)."]}}